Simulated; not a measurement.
{"formula": "TiRu", "space_group": "Pm-3m", "property": "relaxed structure and ground state", "method": {"name": "PBE", "program": "VASP 6.6.1", "in_general": "The crystal is relaxed with density functional theory in VASP, a plane-wave PAW code, using PBE, a GGA functional, with spin. DFT starts from a learned potential's guess (PET-MAD or PET-OMat) where that lies near the starting structure, and from the starting structure too where the guess goes far. A few collinear magnetic orders are tried wherever a moment survives, and the relaxation keeps the starting symmetry unless such an order lowers it. All this is at 0 K, for perfectly ordered crystals, without zero-point energy, spin–orbit coupling, a Hubbard U or long-range dispersion forces. VASP gives the energies, forces and stresses, and our own optimiser moves the atoms and the cell, with the stress corrected for the finite cutoff."}, "values": {"volume_Å3_per_atom": 14.62, "density_g_per_cm3": 8.46, "formation_energy_eV_per_atom": -0.752, "band_gap_eV": 0.0, "magnetic_order": "none"}, "structure": {"cell": {"a": 3.081}, "sites": [["Ti", "1a", 0, 0, 0], ["Ru", "1b", 0.5, 0.5, 0.5]], "relaxed_in": "PBE", "starting_structure": "a measured one from the Crystallography Open Database", "before_relaxation": {"space_group": "Pm-3m", "cell": {"a": 3.07}, "sites": [["Ti", "1a", 0, 0, 0], ["Ru", "1b", 0.5, 0.5, 0.5]]}}, "measured": ["Measured at an unlisted temperature: a = 3.070 Å (Russian Metallurgy, page 155, 1973; COD 1537946). The relaxed volume is 1.1% larger."], "notes_on_the_results": {"notes": ["Relaxed TiRu: space group Pm-3m, 2 atoms in the primitive cell, 14.62 Å³ per atom, 8.46 g/cm³", "Neighbours: Ti has 8 Ru at 2.67 Å and 6 Ti at 3.08 Å. Ru has 8 Ti at 2.67 Å and 6 Ru at 3.08 Å.", "Formation energy: −0.752 eV per atom, from hcp Ti (space group P6_3/mmc) and hcp Ru (space group P6_3/mmc).", "Magnetism: no moments. No lower state came from starting with parallel spins.", "Band gap (PBE): none, so it is a metal. Its electrons could fill whole bands, but these overlap the next by at least 1.55 eV. The density of states at the Fermi level, averaged over about 0.1 eV, is 0.26 per eV per atom."]}, "run_times": {"this_calculation": ["VASP, PBE single point, 3 runs (2 atoms, light settings): from 6 s (1,372 k-points) to 11 s (1,372 k-points, spin-polarised) on 16 vCPUs, summing to 28 s.", "The learned potential PET-OMat, finite-difference Hessian to precondition DFT's relaxation, 2 runs (2 atoms): 12 to 13 s each on 4 vCPUs (AMD EPYC).", "VASP, PBE relaxation, 2 runs (2 atoms): 13 s (3,456 k-points, 1 step) and 16 s (1,458 k-points, 2 steps) on 16 vCPUs.", "VASP, PBE single point with band energies (2 atoms, 1,458 k-points, bands at 140 k-points): 15 s on 16 vCPUs (AMD EPYC).", "Together these used 21 vCPU-minutes."]}}